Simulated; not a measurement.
{"formula": "SbO(AsO4)", "space_group": "P2_12_12_1", "property": "point defect", "of": {"defect": "Pr on Sb's site"}, "method": {"name": "r²SCAN supercell at one k-point, searched from several starting structures in PBEsol, corrected for its size, and set against HSE06's band edges, with the 4f electrons of Pr held in the core, as many as Pr³⁺ has", "program": "VASP 6.6.1, with our DFT code for the band edges and the permittivity, and pydefect 0.10.1 for the correction", "known_error": "This sort of defect wasn't checked systematically, but donors' levels deeper than 0.1 eV were 0.4 eV from measured ones on average, and anion vacancies' 0.6 eV; any level at which the 4f shell of Pr gains or loses an electron is missing, and so is any charge that needs one; formation energies were 0.5 eV off for Schottky and Frenkel pairs, nearly all in halides, and a like calculation of neutral oxygen vacancies was 0.8 eV off."}, "notes": ["Charges from 0 to −2 were calculated, in a supercell of 56 atoms whose images lie 9.8 Å apart. There, at one mean-value k-point, away from Γ, VASP relaxed six defect structures with PBEsol, and then, with r²SCAN, the best at each charge that the defect held. A relaxation stops, often at its first step in the second functional, once it is predicted to gain under 4 meV more in the first or 8 meV in the second, and that gain is counted. One that runs out of steps may have up to 50 meV left. The size correction (after Kumagai and Oba) uses a static permittivity of 6.5 to 8.4 by axis.", "The remaining notes are on the crystal's structure and ground state.", "The gap in r²SCAN is typically 20 to 30% too narrow, by our tests."], "caution": "Some of these results are doubtful; see the notes after them.", "values": {"stable_charges": null, "transition_levels": null, "formation_energy_with_fermi_level_at_valence_band_top_eV": null, "formation_energy_with_fermi_level_in_mid_gap_eV": null}, "structure": {"cell": {"a": 4.923, "b": 8.789, "c": 9.215}, "sites": [["Sb", "4a", 0.1171, 0.152, 0.3972], ["As", "4a", 0.1069, 0.5291, 0.7879], ["O", "4a", 0.0503, 0.5011, 0.9675], ["O", "4a", 0.0797, 0.8243, 0.0283], ["O", "4a", 0.1778, 0.6123, 0.2454], ["O", "4a", 0.1869, 0.0201, 0.8061], ["O", "4a", 0.2226, 0.706, 0.7494]], "relaxed_in": "r²SCAN", "starting_structure": "a calculated one from the Materials Project"}, "ground_state": {"method": "r²SCAN", "program": "our DFT code", "energy_above_hull_meV_per_atom": 0, "magnetic_order": "none"}, "notes_on_the_results": {"notes": ["The band edges are HSE06's, by our DFT code, 4.0 eV apart. Aligned by the mean electrostatic potential, HSE06's valence-band top lies 0.89 eV below r²SCAN's, and its conduction-band bottom 0.34 eV above r²SCAN's, whose gap is 2.74 eV with the supercell's settings. These values leave out spin–orbit coupling, which hardly changes the ground state's gap. Unless it is said below, a deep level stays put while those edges move, so its depth changes by that edge's shift.", "The defect's levels aren't settled, since at a charge of 0 and −2 the whole cell rearranged. Started from the same rearrangement, the perfect supercell gains nothing that matters in PBEsol, so the rearrangement is the defect's own, and reaches too far for this cell.", "These further numbers aren't settled. States at a charge of 0 and −2 aren't counted, since the whole cell rearranged. If they are counted, then by r²SCAN's own states, at 0 and −2, (0/−2) lies 1.51 eV below the conduction-band bottom. The formation energy in mid-gap is then 5.97 eV, under the conditions of growth that favour the defect most.", "The remaining notes are on the crystal's structure and ground state.", "Only estimates put some other structures of this formula higher, so one may still be lower. They rest partly on a stored DFT result in our DFT code's r²SCAN+rVV10, shifted by a fit to the scale of our DFT code's r²SCAN, and partly on a structure that a learned potential relaxed, and DFT didn't."]}, "run_times": {"this_property": ["Our DFT code, r²SCAN single point (28 atoms, 24 k-points): 16 s on 4 vCPUs (AMD EPYC).", "Our DFT code, HSE06 single point with band energies (28 atoms, 45 k-points, bands at 1 k-point): 3.5 min on 16 vCPUs (AMD EPYC).", "Our DFT code, r²SCAN single point with band energies (28 atoms, 54 k-points, bands at 4 k-points): 37 s on 4 vCPUs (AMD EPYC).", "Our DFT code, r²SCAN DFPT Γ-point phonons, permittivity and Born charges with their ground state (28 atoms, 54 k-points, further k-points of its own for the field's response): 2.5 min on 16 vCPUs (AMD EPYC).", "pydefect, finite-size charge corrections, 4 runs: 2 to 3 s each on 4 vCPUs (AMD EPYC), summing to 11 s.", "Its runs, timed or not, include those on the perfect crystal, and any on an element, but not those behind its hull of competing phases."]}}